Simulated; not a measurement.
{"formula": "BaLaPd8B2", "space_group": "P6/mmm", "property": "plasma frequency and Fermi velocity", "method": {"name": "r²SCAN", "program": "The DFT code and BoltzTraP2 26.3.1", "known_error": "In our tests on 28 metals, its plasma frequencies missed the measured ones by 13% in the median and were mostly too high, most of all in the magnets Fe and FeSn, at 1.7 and 2.6 times the measured."}, "notes": ["BoltzTraP2 interpolated the bands from 231 irreducible k-points. The sums over the Fermi surface are at 300 K, without spin–orbit coupling. The plasma frequency is Drude's, unscreened. All electrons are taken to have one mean free path λ, which isn't calculated. Correlations that make electrons heavier are left out."], "structure": {"cell": {"a": 5.55, "c": 7.627}, "sites": [["Ba", "1a", 0, 0, 0], ["La", "1b", 0, 0, 0.5], ["Pd", "2c", "1/3", "2/3", 0], ["Pd", "6i", 0.5, 0, 0.3062], ["B", "2d", "1/3", "2/3", 0.5]], "relaxed_in": "r²SCAN", "starting_structure": "a calculated one, made by putting other elements into a structure from the Materials Project or the Crystallography Open Database and relaxing it with the learned potential PET-OMat"}, "values": {"plasma_frequency_eV": 3.39, "rms_fermi_velocity_1e5_m_per_s": 5.01, "resistivity_times_mean_free_path_1e-16_ohm_m2": 23.6, "lowest_plasma_frequency_eV": 2.59, "highest_plasma_frequency_eV": 4.6, "resistivity_times_mean_free_path_along_best_axis_1e-16_ohm_m2": 13.8, "resistivity_times_mean_free_path_along_worst_axis_1e-16_ohm_m2": 36.5}, "ground_state": {"method": "r²SCAN", "program": "dft", "energy_above_hull_meV_per_atom": 4, "magnetic_order": "none"}, "notes_on_the_results": {"notes": ["The plasma frequency is 2.59 eV in the ab plane and 4.60 along c, with a root mean square of 3.39. On their own k-mesh, these sums have 0.30 states per eV and atom at the Fermi level.", "The resistivity times λ is 36.5 × 10⁻¹⁶ Ω m² in the ab plane and 13.8 along c, with a harmonic mean of 23.6."]}, "run_times": {"this_property": ["r²SCAN single point with band energies (12 atoms, 245 k-points, bands at 48 k-points): 13 s on 4 vCPUs (AMD EPYC).", "r²SCAN single point with band energies, 4 runs (12 atoms, 245 k-points): from 10 s (bands at 95 k-points) to 23 s (bands at 320 k-points) on 16 vCPUs (AMD EPYC), summing to 69 s.", "BoltzTraP2, band interpolation and Boltzmann transport, 3 runs (12 atoms, 6 bands): from 4 s (48 irreducible k-points) to 6 s (231 irreducible k-points) on 4 vCPUs (AMD EPYC), summing to 15 s.", "Together these used 20 vCPU-minutes."]}}